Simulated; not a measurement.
{"formula": "Bi2TeS2", "space_group": "R3m", "property": "band gap", "method": {"name": "HSE06, without phonons or spin–orbit coupling, but for the values that name the coupling", "program": "dft", "known_error": "In our tests on 56 compounds of Tl, Pb or Bi, HSE06 without spin–orbit coupling missed the measured gap by 0.5 eV on average, and was usually too wide."}, "notes": ["The change that spin–orbit coupling makes to the gap is from HSE06 made self-consistent with it.", "The gap with the coupling is the one to compare with measurement.", "In our tests on 16 gaps under 4 eV, HSE06 with the coupling was 0.2 eV narrower than measured on average, and it can be 1 eV narrower in an ionic crystal.", "The remaining notes are on the crystal's structure and ground state.", "The ground state's two gaps alone don't show whether spin–orbit coupling has inverted the bands."], "caution": "Some of these results are doubtful; see the notes after them.", "structure": {"cell": {"a": 4.135, "c": 29.172}, "sites": [["Bi", "3a", 0, 0, 0], ["Bi", "3a", 0, 0, 0.2097], ["Te", "3a", 0, 0, 0.3957], ["S", "3a", 0, 0, 0.6035], ["S", "3a", 0, 0, 0.829]], "relaxed_in": "r²SCAN+rVV10", "starting_structure": "a calculated one, made by putting other elements into a structure from the Materials Project or the Crystallography Open Database and relaxing it with the learned potential PET-OMat"}, "values": {"band_gap_eV": 1.15, "gap_type": "direct", "valence_top_at": "Γ", "conduction_bottom_at": "Γ", "least_direct_gap_eV": 1.15, "band_gap_with_spin_orbit_eV": 0.31, "least_direct_gap_with_spin_orbit_eV": 0.31}, "ground_state": {"method": "r²SCAN+rVV10", "program": "dft", "energy_above_hull_meV_per_atom": 21, "band_gap_eV": 0.94, "band_gap_with_spin_orbit_eV": 0.21, "magnetic_order": "none"}, "notes_on_the_results": {"notes": ["In so narrow a gap the coupling may have inverted the bands, which this calculation doesn't check."]}, "run_times": {"this_property": ["HSE06 single point with band energies (5 atoms, 121 k-points, bands at 4 k-points): 77 s on 16 vCPUs (AMD EPYC).", "HSE06+SOC single point with band energies, 5 runs (5 atoms, 121 k-points): from 4.3 min (bands at 1 k-point) to 13 min (bands at 19 k-points) on 16 vCPUs (AMD EPYC), summing to 53 min.", "Together these used 14 vCPU-hours."]}}